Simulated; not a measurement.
{"formula": "Pd4Cu4Au3", "space_group": "Immm", "property": "orbital make-up of the electronic states", "method": {"name": "r²SCAN, with Löwdin's projections of the states", "program": "our DFT code", "known_error": "In our tests on 61 crystals, our DFT code and VASP agreed within 0.05 eV on a centre and 1 point on a share nine times in ten, but another choice of orbitals often changes a share by 10 to 60% of itself, and typically moves a centre by 0.1 eV, or by 0.3 for an early metal's d and 0.7 for a metal's p."}, "notes": ["Our DFT code projects the states on free atoms' orbitals, made orthogonal by Löwdin's method, and our own script averages over energy, so counts and shares are approximate.", "A shell's centre is the mean energy of the middle 80% of its filled states, over all its element's atoms, and its marks are the means around their 10% and 90% points. Its count includes its share of the bonds, so a formally empty shell has one too.", "Energies are from the Fermi level, and states are counted down to −12 eV. A shell may have gaps between its marks, so its centre is a mean and needn't be a level. Weight in a distant band can pull a mark far out, and the centre too.", "Densities of states are of both spins, and are converged to about 5%, except beside narrow peaks and in dips. Those at the Fermi level are averaged over about 0.1 eV, so beside a steep edge they take in its tail.", "These states are calculated without spin–orbit coupling, which would split Au 5d."], "caution": "Some of these results are doubtful; see the notes after them.", "values": {"filled_shells": {"Pd 4d": {"electrons_per_atom": 9.5, "centre_eV": -2.42, "lower_mark_eV": -5.0, "upper_mark_eV": -0.7}, "Cu 3d": {"electrons_per_atom": 9.8, "centre_eV": -2.25, "lower_mark_eV": -3.8, "upper_mark_eV": -1.0}, "Au 5d": {"electrons_per_atom": 9.7, "centre_eV": -4.35, "lower_mark_eV": -5.9, "upper_mark_eV": -1.6}}, "states_at_the_fermi_level_per_eV_per_atom": 0.28, "mean_states_per_eV_per_atom_in_ranges_from_the_fermi_level": {"−1.5 to 0 eV": 1.5, "−0.3 to 0 eV": 0.34, "0 to 0.3 eV": 0.3, "0 to 1.5 eV": 0.27}, "shares_at_the_fermi_level_percent": {"Pd 4d": 33, "Cu 3d": 14, "Au 5d": 9, "the rest": 43}, "states_at_the_fermi_level_per_eV_per_atom_of_its_element": {"Pd 4d": 0.26, "Cu 3d": 0.11, "Au 5d": 0.09}}, "structure": {"cell": {"a": 2.807, "b": 3.65, "c": 31.089}, "sites": [["Pd", "4i", 0, 0, 0.1888], ["Pd", "4i", 0, 0, 0.4499], ["Cu", "4i", 0, 0, 0.0926], ["Cu", "4i", 0, 0, 0.2707], ["Au", "2a", 0, 0, 0], ["Au", "4i", 0, 0, 0.3618]], "relaxed_in": "r²SCAN", "starting_structure": "a calculated one from the Alexandria database"}, "ground_state": {"method": "r²SCAN", "program": "our DFT code", "energy_above_hull_meV_per_atom": 38, "magnetic_order": "none"}, "notes_on_the_results": {"notes": ["Within 1.5 eV of the Fermi level the density of states, per eV and atom and averaged over about 0.1 eV, is highest (2.57) at −1.10 eV. Within 1.5 eV of the Fermi level it is lowest (0.22) at +1.45 eV.", "The rest of the states lies in shells that aren't named, such as most elements' outer s, or in no orbital, as between the atoms. At the Fermi level it is so large that the named shells are a poor description. Most metals' empty p shells aren't projected on, so their neighbours' counts and shares take in part of that weight."]}, "run_times": {"this_property": ["Our DFT code, r²SCAN single point with density of states (11 atoms, 13×13×13 k-mesh, 23×23×23 k-mesh for the density of states): 3.6 min on 16 vCPUs (AMD EPYC)."]}}